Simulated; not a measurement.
{"formula": "YSc2Pt3", "space_group": "P4/mmm", "property": "optical response and colour of a metal", "method": {"name": "r²SCAN", "program": "dft", "known_error": "In our tests on 21 metals, its reflectance near 633 nm missed the measured one by 4 percentage points in the median, but by 19 to 28 in copper, TiN and AuAl₂, and in an earlier test by 38 in VN."}, "notes": ["The spectrum is that of independent particles, without local fields or spin–orbit coupling. The free electrons' damping isn't calculated, but taken as 0.1 eV. The transitions between bands are smeared by 0.1 eV, and their lifetimes, which would smooth peaks and dips, are left out.", "A reflectance is a flat surface's at normal incidence, and the colour is that of its mirror reflection in daylight. They and ε are means over polarisations. The film is free-standing and has that mean ε, and the sunlight is AM1.5G. The sphere is far smaller than the wavelength, and a value for a range is a mean over photon energy. The dip is the lowest clear local minimum from 390 to 750 nm, and its place is only rough.", "The lowest plasmon is taken as the first energy at which ε₁ rises through zero with an ε₂ under 2, or under 5 if that zero is sharp. The strongest peak of energy loss can lie far higher. Over 8 eV ε₁ often grazes zero, so the plasmon can be many eV wide, and another zero could have counted. Its energy hasn't been tested against measurement."], "structure": {"cell": {"a": 3.335, "c": 10.146}, "sites": [["Y", "1a", 0, 0, 0], ["Sc", "2g", 0, 0, 0.3403], ["Pt", "1d", 0.5, 0.5, 0.5], ["Pt", "2h", 0.5, 0.5, 0.1902]], "relaxed_in": "r²SCAN", "starting_structure": "a calculated one from the Alexandria database"}, "values": {"unscreened_plasma_energy_of_free_electrons_eV": 6.42, "least_unscreened_plasma_energy_over_polarisations_eV": 5.72, "polarisation_of_plasmon_and_onset": "across c", "lowest_plasmon_eV": 11.68, "interband_onset_eV": null, "reflectance_percent": {"450 nm": 31, "550 nm": 54, "633 nm": 59, "650 nm": 61}, "permittivity_at_633_nm": {"ε1": -6.0, "ε2": 9.7}, "dip_in_reflectance": {"wavelength_nm": 400, "reflectance_percent": 20}, "interband_ε2": {"0.5 eV": 22, "0.75 eV": 10, "1 eV": 12, "1.25 eV": 14, "1.5 eV": 14, "2 eV": 9.0, "3 eV": 3.9, "5 eV": 17}, "plasmonic_quality_−ε1/ε2_at_633_nm": 0.62, "colour_CIELAB": {"L*": 78, "a*": -5, "b*": 24, "C*": 25}, "sunlight_absorbed_by_an_opaque_piece_percent": 37, "daylight_through_a_10_nm_film_percent": 44, "width_of_hyperbolic_range_eV": 0.0, "absorption_of_a_small_sphere_in_water_um2_per_um3": {"400 to 700 nm": 31, "700 to 1350 nm": 5.8}, "mean_interband_ε2_from_800_to_2500_nm": 13}, "ground_state": {"method": "r²SCAN", "program": "dft", "energy_above_hull_meV_per_atom": 44, "magnetic_order": "none"}, "notes_on_the_results": {"notes": ["The free electrons' plasma energy is 6.42 eV (6.7 across c and 5.7 along c). The plasmon is given for light polarised across c, where the crystal conducts best. That polarisation's ε₁ first rises through zero at 2.76 eV, but with an ε₂ of 4.2 that is too damped to count as a plasmon. With such a loss a zero counts only if its width is under a fifth of its energy, and this one's width is 0.96 eV. The lowest zero that is sharp, or has little loss, is the plasmon at 11.68 eV.", "Up to 8 eV, the mean ε₂ of the transitions between bands has local peaks of 15 at 1.4 eV and 17 at 4.9 eV. For light polarised across c, the ε₂ of the transitions between bands is already over 1 at 0.3 eV, the lowest energy that is looked at, so no onset is given. A clear window, in which it stays under 1 just above the plasmon, is looked for only where the plasmon lies under 5 eV.", "At 633 nm, depending on the polarisation, it reflects 60% across c and 57% along c, a contrast of 3 points.", "Between 0.5 and 5 eV, a small sphere of it in water absorbs with its most prominent peak at 2.58 eV, where its cross-section for each volume is 45 μm² per μm³ and ε is −1.4 + 4.9i for the polarisation that absorbs most. The sphere's plasmon needs ε₁ near −3.5 and a small ε₂.", "From 2.76 eV to 2.83 eV, ε₁ is negative for one polarisation and positive for another. But to count as hyperbolic it has to be larger in size than ε₂ in both, and no such range is 0.05 eV wide. Within that stretch it comes nearest at 2.79 eV, where ε is 0.28 + 4.1i across c and −0.40 + 5.6i along c."]}, "run_times": {"this_property": ["r²SCAN single point with independent-particle optics (6 atoms, 486 k-points, 110 bands, k·p interpolation between the k-points): 59 s on 4 vCPUs (AMD EPYC)."]}}